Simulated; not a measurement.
{"formula": "LaF3", "space_group": "P-3c1", "property": "spin–orbit splittings at the band edges", "method": {"name": "r²SCAN with spin–orbit coupling", "program": "dft", "known_error": "In our tests on 11 semiconductors with no atom heavier than tellurium, r²SCAN's split-off energies were typically 5% under the measured ones (in Carrier and Wei, arXiv:cond-mat/0403409), while its gaps are usually too narrow, and its spin splittings have had only one test against measurement (Sakano et al., arXiv:1205.3005)."}, "notes": ["The bands, and so the gap, were made self-consistent with spin–orbit coupling, with no atom moved.", "The crystal has an inversion, which with time reversal keeps every level twofold, so no band's spins are split.", "The remaining notes are on the crystal's structure and ground state.", "The gap of a halide in r²SCAN is typically 25 to 35% too narrow, by our tests."], "structure": {"cell": {"a": 7.184, "c": 7.349}, "sites": [["La", "6f", 0.3419, 0, 0.25], ["F", "2a", 0, 0, 0.25], ["F", "4d", "1/3", "2/3", 0.1828], ["F", "12g", 0.0561, 0.3677, 0.9188]], "relaxed_in": "r²SCAN", "starting_structure": "a measured one from the Crystallography Open Database"}, "values": {"r²SCAN_gap_without_the_coupling_eV": 7.06, "r²SCAN_gap_with_the_coupling_eV": 6.96, "valence_top_at": "Γ", "conduction_bottom_at": "Γ", "valence_spin_splitting_meV": 0, "valence_spin_splitting_coefficient_α_eV_Å": 0, "conduction_spin_splitting_meV": 0, "conduction_spin_splitting_coefficient_α_eV_Å": 0}, "measured": ["The measured band gap is 11.2 eV, at an unstated temperature, taken here to be of the form with space group P-3c1 (quoted by Chornodolskyy et al., Materials, 2022).", "A measured gap includes the effects of vibrations and of spin–orbit coupling, which usually narrow it, and an optical one is lower again by the exciton's binding. Where the gap is indirect, a value that isn't said to be direct or indirect may be the lowest direct gap.", "Measured: band gap 9.7 eV.", "Measured: optical gap 10.1 eV (295 K, synchrotron VUV absorption edge)."], "ground_state": {"method": "r²SCAN", "program": "dft", "energy_above_hull_meV_per_atom": 0, "magnetic_order": "none"}, "notes_on_the_results": {"notes": ["Without the coupling, neither edge is a threefold level that lies clear of the other bands, so no split-off energy is given."]}, "run_times": {"this_property": ["r²SCAN+SOC single point with band energies (24 atoms, 36 k-points, with a search for the band edges): 5.3 min on 16 vCPUs (AMD EPYC)."]}}